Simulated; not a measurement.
{"formula": "ErZn5", "space_group": "P6_3/mmc", "property": "plasma frequency and Fermi velocity", "method": {"name": "r²SCAN", "program": "Our DFT code and BoltzTraP2 26.3.1", "known_error": "In our tests on 28 metals, its plasma frequencies missed the measured ones by 13% in the median and were mostly too high, most of all in the magnets Fe and FeSn, at 1.7 and 2.6 times the measured."}, "notes": ["BoltzTraP2 interpolated the bands from 1456 irreducible k-points. The sums over the Fermi surface are at 300 K, without spin–orbit coupling. The plasma frequency is Drude's, unscreened. All electrons are taken to have one mean free path λ, which isn't calculated. Correlations that make electrons heavier are left out.", "The remaining notes are on the crystal's structure and ground state.", "A real form can lie above another if it is made at high pressure or temperature. DFT can also misrank two forms, as r²SCAN puts rutile above anatase, and hcp Co above bcc.", "Er is calculated as trivalent, with its 4f electrons held in the core, so their moment and levels are left out. Its PAW file is pslibrary's, regenerated with an added f projector that was set by agreement with VASP."], "caution": "The crystal's structure or ground state is in some doubt; see the notes after the results.", "structure": {"cell": {"a": 8.753, "c": 8.878}, "sites": [["Er", "6h", 0.1894, 0.3788, 0.25], ["Zn", "2a", 0, 0, 0], ["Zn", "4f", "1/3", "2/3", 0.0143], ["Zn", "6g", 0.5, 0, 0], ["Zn", "6h", 0.568, 0.136, 0.25], ["Zn", "12k", 0.1608, 0.3216, 0.5931]], "relaxed_in": "r²SCAN", "starting_structure": "a calculated one from the Materials Project"}, "values": {"plasma_frequency_eV": 3.08, "rms_fermi_velocity_1e5_m_per_s": 5.0, "resistivity_times_mean_free_path_1e-16_ohm_m2": 28.0}, "ground_state": {"method": "r²SCAN", "program": "our DFT code", "energy_above_hull_meV_per_atom": 12, "magnetic_order_without_4f_moments": "none"}, "notes_on_the_results": {"notes": ["On their own k-mesh, these sums have 0.24 states per eV and atom at the Fermi level.", "The resistivity times λ is 28.2 × 10⁻¹⁶ Ω m² in the ab plane and 27.7 along c, with a harmonic mean of 28.0.", "The remaining notes are on the crystal's structure and ground state.", "Another structure of this formula, one from the Materials Project in space group P6/mmm, lies 11 meV per atom below the crystal."]}, "run_times": {"this_property": ["Our DFT code, r²SCAN single point with band energies, 12 runs (36 atoms, 5×5×5 k-mesh): from 18 s (bands at 24 k-points) to 4.3 min (bands at 320 k-points) on 16 vCPUs, summing to 30 min.", "BoltzTraP2, band interpolation and Boltzmann transport, 6 runs (36 atoms, 10 bands): from 3 s (24 irreducible k-points) to 18 s (1,456 irreducible k-points) on 4 vCPUs (AMD EPYC), summing to 38 s.", "Together these used 8.0 vCPU-hours."]}}